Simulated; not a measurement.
{"formula": "MgZnW2N4", "space_group": "P-3m1", "property": "band gap under pressure", "method": {"name": "r²SCAN, from cells of slightly less and more volume with the shape and atoms relaxed, at 0 K", "program": "dft", "known_error": "In our tests of r²SCAN on nine mostly stiff crystals without moments, the gap's dE/d ln V was on average 1.0 eV from the measured one and its dE/dP 7 meV per GPa, though a soft crystal's error per GPa can be many times that."}, "notes": ["The slopes leave out spin–orbit coupling, which can change them."], "caution": "Some of these results are doubtful; see the notes after them.", "values": {"gap_slope_with_pressure_meV_per_GPa": 11.6, "gap_slope_with_log_volume_eV": -3.28, "least_direct_gap_slope_with_log_volume_eV": null, "hydrostatic_bulk_modulus_GPa": 283}, "structure": {"cell": {"a": 2.907, "c": 10.664}, "sites": [["Mg", "1a", 0, 0, 0], ["Zn", "1b", 0, 0, 0.5], ["W", "2d", "1/3", "2/3", 0.2475], ["N", "2d", "1/3", "2/3", 0.6306], ["N", "2d", "1/3", "2/3", 0.874]], "relaxed_in": "r²SCAN", "starting_structure": "a calculated one from the Open Quantum Materials Database"}, "ground_state": {"method": "r²SCAN", "program": "dft", "energy_above_hull_meV_per_atom": 17, "band_gap_eV": 0.77, "band_gap_with_spin_orbit_eV": 0.76, "magnetic_order": "none"}, "notes_on_the_results": {"notes": ["With 2% less and more volume (steps of 0.02 in ln V), and the shape and atoms relaxed, the pressure changes by +5.91 and −5.41 GPa, which is a bulk modulus of 283 GPa. Each 1% of volume changes a by 0.30% and c by 0.40%.", "The r²SCAN gap changes by +64 meV when squeezed and by −67 meV when stretched, so dE/d ln V is −3.28 eV and dE/dP is 11.6 meV per GPa.", "The least direct gap changes by +41 meV when squeezed and by −70 meV when stretched. Those make no single slope. The squeezed side alone gives a dE/d ln V of −2.05 eV and the stretched side −3.48, and neither counts as a result.", "The remaining notes are on the crystal's structure and ground state.", "At its size, the gap in r²SCAN is typically 20 to 40% too narrow, by our tests, and can be under half the real one."]}, "run_times": {"this_property": ["r²SCAN relaxation in a fixed cell, 5 runs (8 atoms, 676 k-points): from 6 s (2 steps) to 9 s (4 steps) on 16 vCPUs (AMD EPYC), summing to 36 s.", "r²SCAN single point with band energies, 3 runs (8 atoms, 324 k-points, bands at 62 k-points): 7 s each on 4 vCPUs (AMD EPYC), summing to 21 s.", "Together these used 11 vCPU-minutes."]}}